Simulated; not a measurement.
{"step": "HCOOH* → COOH* + H*", "covered_by": "hfac*, 3 in the cell, or 1.7 a nm²", "abbreviations": {"hfac": "hexafluoroacetylacetonate, C5HO2F6"}, "face": "Rh(211)", "about": "Part of a network of reactions for the thermal atomic layer deposition of Rh on itself. The slab was cut from the crystal at rev-vdW-DF2's lattice (a = 3.811 Å), and is 8.4 Å thick, with its lowest 50% of atoms held. It has (111) terraces three atoms wide, between (100) steps. In rev-vdW-DF2's tests of this slab with Cl, CO and an adatom, a finer k-mesh than the energies' moved an energy of adsorption by up to 0.02 eV (1.3%), a wider cell (where the site was the same) by 0.006 eV (0.4%), and more held layers by 0.03 eV (1.7%), where the percentages are of those energies' mean size. The clean slab has no moment in rev-vdW-DF2, but r²SCAN+rVV10 has a magnetic state that is 2 meV an atom lower, which isn't used.", "method": "Plane-wave PAW DFT in our DFT code. rev-vdW-DF2 made the structures and vibrations, from starts that learned potentials proposed, and r²SCAN+rVV10, optB88-vdW and RPBE are single points on those structures. optB88-vdW is close kin to rev-vdW-DF2, so their agreement shows little. RPBE has no dispersion, so it binds large fragments too weakly, to the slab and to each other. A star marks what is adsorbed. Energies are electronic, with no zero-point energy unless they say so. PET-MAD ran with D3 dispersion. The slab is Rh120, with its lowest 60 atoms held, in a cell of 1.78 nm² by 27.5 Å, with a dipole correction. Its k-mesh is 2×2 shifted for structures and 2×2 shifted for energies, which are extrapolated from a Gaussian smearing of 0.2 eV. Each energy had a search for lower electronic states. rev-vdW-DF2's also tested for a magnet, and the other methods have spin only where it found one. In a bond or a structure the slab's atoms are marked (s) and the layer's (l), and z is from the slab's highest atom under the layer alone. Atoms count as bonded within 1.22 times the sum of their covalent radii plus 0.1 Å, and hollows of different stacking aren't told apart. Wavenumbers are with the slab held still, so by the reduced mass the stretch of a bond to one of its atoms is too low, by up to about half where that atom is much the lighter. The layer is held still too, so the stretch of a heavy atom's bond to one of its light atoms can be several times too low. The layer's copies are spectators, and whatever the equation names is added to them. Every structure has that same count, which stay whole on the slab but are arranged anew, and its energy is taken against the layer alone, as its own search arranged it, which needn't be the lowest way. What is added can squeeze the spectators into the rest of a small cell, which can cost more than on a wide face at this coverage. Only a metal atom that is added, bare or in a complex, may bond to spectators, and not if one of its ligands is their like. Any other bond to one counts as another species, and so as another step. Whether such a layer would form, or last at a process's temperature, isn't tested here. Each reactant and product is at its lowest found, in a cell of its own with the whole layer.", "the_layer_alone_in_rev-vdW-DF2": {"copies_by_their_bonds": {"C to 1 Rh (×2); O to 1 Rh (×2)": 3}}, "search": "The learned potential PET-MAD began 18 scans and 40 guesses with the bonds half made, tried tops in 64 further arrangements of the spectators, and refined the lowest. DFT tried 2 of its lowest paths, and a lower one may exist. Moves between sites, of the spectators too, are taken to be faster than the step.", "known_errors": ["Against 15 barriers of small molecules on Ru, Rh, Ir and NiAl, derived from measurements (three are those of functionals that match molecular beams, one of them RPBE), the mean absolute error was 0.41 eV (46% of the mean size) in rev-vdW-DF2, 0.50 (55%) in r²SCAN+rVV10, 0.35 (39%) in optB88-vdW and 0.16 (18%) in RPBE. On average rev-vdW-DF2 put the 7 from the gas 0.56 eV (77%) too low, the 5 splittings on the surface 0.29 eV (31%) too low and the 3 recombinations 0.28 eV (22%) too high. In rev-vdW-DF2, 29 differences between them of over 0.2 eV (0.87 on average) were 58% off, and 86% had the right sign. So rev-vdW-DF2 missed our pass mark (0.2 eV and 25%, with differences under 50% off and 85% right in sign). RPBE met it. Trends between faces are barely tested. No measured case had a halogen, a precursor or a large ligand, or was on Mo or a silicide.", "That check is of clean faces. Among spectators only two values were checked, water's binding among O on Ru and CO's barrier to burning among O on Rh (with 0.44 of a layer, against the measured 0.5), and the mean absolute error was 0.18 eV (20% of the mean size) in rev-vdW-DF2, 0.33 (37%) in r²SCAN+rVV10, 0.18 (21%) in optB88-vdW and 0.27 (30%) in RPBE. These are too few for a pass.", "A lower arrangement may exist. A fragment that is no step's reactant has seldom had such a start.", "Of 161 random states and tops on covered faces, a search twice as long from another seed found one lower by over 0.1 eV for 29 (18%), by 1.12 eV at most, and only a higher one for 25. It found one for 1 of the 2 that had none.", "In 14 random cases with no spin in the narrower cells, VASP's r²SCAN+rVV10 gave the saddles' heights over their two ends within 0.008 eV of this program's on average (1.0% of their mean size), and 0.04 eV at worst."], "outcome": "The top is a saddle that was converged on DFT's forces, with a negative curvature along its mode. DFT relaxations from its two sides gave the structures before and after it. Those could stop at 0.05 eV/Å, so either may be a shelf and no true minimum. The saddle's mode hardly changes the reacting C–H distance, so it's mainly another motion, such as a turn, a slide or an approach to the slab.", "top_above_the_reactants_eV": {"covered": {"rev-vdW-DF2": 0.48, "r²SCAN+rVV10": 0.5, "optB88-vdW": 0.54, "RPBE": 0.64, "range": "0.16 eV, 30% of their mean size (0.06 eV without RPBE)"}, "clean": {"rev-vdW-DF2": 0.16, "r²SCAN+rVV10": 0.08, "optB88-vdW": 0.23, "RPBE": 0.25}}, "top_above_the_free_molecule_eV": {"covered": {"rev-vdW-DF2": -0.65, "r²SCAN+rVV10": -0.87, "optB88-vdW": -0.7, "RPBE": 0.31, "range": "1.18 eV, 187% of their mean size (0.22 eV without RPBE)", "signs": "differ, but only by RPBE's"}, "clean": {"rev-vdW-DF2": -0.84, "r²SCAN+rVV10": -1.11, "optB88-vdW": -0.8, "RPBE": -0.13}}, "top_above_the_products_eV": {"covered": {"rev-vdW-DF2": 1.14, "r²SCAN+rVV10": 1.23, "optB88-vdW": 1.1, "RPBE": 1.26, "range": "0.16 eV, 14% of their mean size (0.13 eV without RPBE)"}, "clean": {"rev-vdW-DF2": 0.72, "r²SCAN+rVV10": 0.77, "optB88-vdW": 0.74, "RPBE": 0.74}}, "reaction_energy_eV": {"covered": {"rev-vdW-DF2": -0.65, "r²SCAN+rVV10": -0.73, "optB88-vdW": -0.56, "RPBE": -0.62, "range": "0.17 eV, 27% of their mean size (0.17 eV without RPBE)", "signs": "agree"}, "clean": {"rev-vdW-DF2": -0.56, "r²SCAN+rVV10": -0.69, "optB88-vdW": -0.51, "RPBE": -0.49}}, "rise_of_the_top_from_the_clean_face_eV": {"rev-vdW-DF2": 0.19, "r²SCAN+rVV10": 0.25, "optB88-vdW": 0.1, "RPBE": 0.45, "range": "0.35 eV, 141% of their mean size (0.15 eV without RPBE)", "signs": "agree"}, "rates": {"about": "By transition-state theory, at kT/h over the highest in free energy of the top and the two sides, with no tunnelling, diffusion or count of equivalent paths. Where two fragments meet, a constant is per site, and is to be multiplied by both coverages. The adsorbate's atoms vibrate harmonically on a rigid slab, with imaginary modes and those under 50 cm⁻¹ raised to that, which understates the entropy of what is loosely bound. They leave out the layer's own vibrations and the entropy of its arrangements.", "°C": [200, 300, 400], "forward": {"rev-vdW-DF2_zero_point_change_to_the_top_eV": -0.08, "rev-vdW-DF2_prefactor_over_the_top_at_300_°C_per_s": "4.2e+12", "log10_rate_constant_per_s": {"rev-vdW-DF2": [8.3, 9.1, 9.7], "r²SCAN+rVV10": [8.1, 8.9, 9.5], "optB88-vdW": [7.7, 8.6, 9.2], "RPBE": [6.6, 7.7, 8.5], "range": [1.7, 1.4, 1.2], "range_without_RPBE": [0.6, 0.5, 0.5]}}, "backward": {"rev-vdW-DF2_zero_point_change_to_the_top_eV": 0.05, "rev-vdW-DF2_prefactor_over_the_top_at_300_°C_per_s": "1.4e+13", "log10_rate_constant_per_s": {"rev-vdW-DF2": [0.4, 2.7, 4.3], "r²SCAN+rVV10": [-0.6, 1.8, 3.5], "optB88-vdW": [0.8, 3.0, 4.5], "RPBE": [-0.9, 1.6, 3.3], "range": [1.7, 1.4, 1.2], "range_without_RPBE": [1.4, 1.2, 1.0]}}, "from_the_gas": {"about": "Of an ideal gas that is trapped at every collision, and then either leaves or takes this step, on 15 sites a nm². It assumes a free way to where the path begins, which may be a ready hole in the layer, so the real chance may be orders of magnitude lower.", "collisions_per_site_and_s_at_10_Pa": [12000.0, 11000.0, 10000.0], "log10_chance_per_collision_if_the_way_in_is_free": {"rev-vdW-DF2": [0.0, 0.0, 0.0], "r²SCAN+rVV10": [0.0, 0.0, 0.0], "optB88-vdW": [0.0, 0.0, 0.0], "RPBE": [-7.4, -6.7, -6.2], "range": [7.4, 6.7, 6.2], "range_without_RPBE": [0.0, 0.0, 0.0]}}}, "in_rev-vdW-DF2": {"apart": {"HCOOH*": "O to 1 Rh", "H*": "H to 2 Rh", "COOH*": "O to 1 Rh; C to 1 Rh"}, "along_the_path": {"before": {"eV_against_the_top_on_the_structures_mesh": -0.18, "parting_C2–H3_Å": 1.1, "bonded": "O to 1 Rh (×2); C to 1 Rh"}, "top": {"eV_against_the_top_on_the_structures_mesh": 0.0, "parting_C2–H3_Å": 1.15, "bonded": "O to 1 Rh; C to 1 Rh"}, "after": {"eV_against_the_top_on_the_structures_mesh": -0.63, "parting_C2–H3_Å": 2.51, "bonded": "O to 1 Rh; C to 1 Rh; H to 2 Rh"}}, "at_the_top": {"bonds_to_the_slab_Å": {"O1–Rh(s)": [2.08], "C2–Rh(s)": [2.19]}, "own_bonds_Å": {"O1–C2": 1.27, "C2–H3": 1.15, "C2–O4": 1.34, "O4–H5": 0.98}, "bader_charge_e": -0.12, "bader_charges_e": {"O1": -1.05, "C2": 1.29, "H3": 0.1, "O4": -1.05, "H5": 0.59}, "work_function_eV": {"the_layer_alone": 5.8, "with_it": 5.68}, "wavenumbers_cm-1": "153i 68 100 122 175 268 539 631 763 1081 1158 1280 1407 2496 3546", "to_the_nearest_spectators_Å": ["H5–F(l) 2.31", "H3–F(l) 3.09", "O1–O(l) 3.54"], "structure_Å": "O1 0.00 0.00 1.94; C2 -0.18 1.26 1.98; H3 0.67 2.00 1.77; O4 -1.07 1.80 2.83; H5 -1.69 1.09 3.12; Rh(s) 0.22 -0.53 -0.06; Rh(s) -0.30 2.13 -0.03; F(l) -3.64 0.48 2.05; F(l) 2.23 4.33 3.06; O(l) 1.45 -3.22 1.89"}}, "notes": ["Some of the clean face's values are from a cell of another width."], "doubts": ["The barrier to getting through the layer from the gas has no estimate here, and may be what limits this step."], "run_times": ["a search for a fragment's layers with the learned potential PET-MAD (218 atoms): 7,872 s on 16 vCPUs (AMD EPYC).", "anneals by molecular dynamics, and relaxations with a learned potential, and not DFT (162 atoms): 142 s on one shared H100.", "relaxations with a learned potential, and not DFT (162 atoms): 3 s on one shared H100.", "rev-vdW-DF2 relaxation of a slab in our DFT code, 5 runs (162 atoms): 321 to 812 s each on 16 vCPUs (AMD EPYC).", "rev-vdW-DF2 single point on a slab in our DFT code, with a search for lower electronic states, 3 runs (162 to 167 atoms): 86 to 798 s each on 16 vCPUs (AMD EPYC).", "a search for a fragment's poses with the learned potential PET-MAD (125 atoms): 779 s on 16 vCPUs (AMD EPYC).", "a search for a step's saddles with the learned potential PET-MAD, 2 runs (125 to 167 atoms): 2,108 to 3,752 s each on 16 vCPUs (AMD EPYC).", "a search for a fragment's poses among spectators with the learned potential PET-MAD (167 atoms): 877 s on 16 vCPUs (AMD EPYC).", "rev-vdW-DF2 search for a saddle and its ends in our DFT code, with the learned potential PET-MAD choosing the steps (167 atoms): 3,482 s on 16 vCPUs (Intel Xeon).", "r²SCAN+rVV10 single point on a slab in our DFT code, with a search for lower electronic states, 2 runs (162 to 167 atoms): 538 to 1,528 s each on 16 vCPUs (AMD EPYC, Intel Xeon).", "optB88-vdW single point on a slab in our DFT code, with a search for lower electronic states, 2 runs (162 to 167 atoms): 114 to 151 s each on 16 vCPUs (AMD EPYC).", "RPBE single point on a slab in our DFT code, with a search for lower electronic states, 2 runs (162 to 167 atoms): 92 to 115 s each on 16 vCPUs (AMD EPYC).", "rev-vdW-DF2 force constants of an adsorbate by finite differences in our DFT code (167 atoms): 2,004 s on 16 vCPUs (Intel Xeon)."]}